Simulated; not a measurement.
{"formula": "WFeCo", "space_group": "Imma", "property": "magnetic ground state among collinear orders", "method": {"name": "r²SCAN", "program": "dft", "known_error": "On metals of V to Ni other than oxides and halides in our tests, it told rightly whether a magnet has a net moment or is an antiferromagnet in 82 of 96, made strong magnets' net moments 14% too large on average, and gave moments to 13 of 22 that have no magnetic order. Its competing phases and elements may have used any of our builds. Put on one zero, their energies agreed within 0.13 meV per atom in nine of ten, but about one magnetic run in fifty ended in another state."}, "notes": ["The moments are spins alone, and a site's is that within a sphere whose radius is about 0.4 of its atom's shortest bond.", "The values with spin–orbit coupling rest on a further run, with no atom moved and the spins started along c. All the others leave it out.", "Moments that are too large can reverse the polarisation's sign, as they do in iron.", "r²SCAN puts the magnetic metals Cr, Fe and Co too low in energy beside many of their compounds, so one that has been made can seem unstable, most of all where that element is among its competing phases.", "In our tests r²SCAN made most magnetic metals' net moments too large, a few by over half. A weak moment can be several times too large, and even a large one may not be real."], "caution": "Some of these results are doubtful; see the notes after them.", "structure": {"cell": {"a": 4.713, "b": 4.783, "c": 6.639}, "sites": [["W", "4e", 0, 0.25, 0.6243], ["Fe", "4c", 0.25, 0.25, 0.25], ["Co", "4a", 0, 0, 0]], "relaxed_in": "r²SCAN", "starting_structure": "a calculated one from the Alexandria database"}, "values": {"magnetic_order": "ferromagnetic", "kind_of_order_is_decided_in_this_method": true, "net_moment_μB_per_formula_unit": 4.02, "magnetisation_T": 1.25, "site_moments_μB": {"W": 0.04, "Fe": 2.52, "Co": 1.66}, "spin_polarisation_at_fermi_level_percent": -7, "with_spin_orbit": {"sizes_of_spin_moments_μB": {"Fe": 2.53, "Co": 1.67}, "net_spin_moment_μB_per_formula_unit": 4.04}, "without_it_on_the_same_k_points": {"sizes_of_spin_moments_μB": {"Fe": 2.53, "Co": 1.66}, "net_spin_moment_μB_per_formula_unit": 4.01}, "list_of_orders": [{"order": "parallel spins", "energy_meV_per_magnetic_atom": 0}, {"order": "spins opposed in none of the Fe–Fe pairs at 2.36 Å, 1/4 of the Co–Fe pairs at 2.36 Å and half of the Co–Co pairs at 2.39 Å", "energy_meV_per_magnetic_atom": 86}, {"order": "spins opposed in half of the Fe–Fe pairs at 2.36 Å, 1/4 of the Co–Fe pairs at 2.36 Å and half of the Co–Co pairs at 2.39 Å (1.2 μB on Co)", "energy_meV_per_magnetic_atom": 130}, {"order": "spins opposed in all of the Fe–Fe pairs at 2.36 Å, half of the Co–Fe pairs at 2.36 Å and all of the Co–Co pairs at 2.39 Å (1.1 μB on Co)", "energy_meV_per_magnetic_atom": 143}]}, "ground_state": {"method": "r²SCAN", "program": "dft", "energy_above_hull_meV_per_atom": 254}, "notes_on_the_results": {"notes": ["By their coarse meshes of k-points, the list's energies can be several meV off.", "The polarisation is averaged over about 0.1 eV, and is negative since it favours the minority spin.", "This is the lowest state found from 13 collinear starts. The list's distances and energies, per Fe or Co atom, are from rougher runs with fewer k-points, on the structure relaxed from parallel spins. With the two compared states relaxed and with the full k-points, the best other state lies 72 meV per Fe or Co atom higher. The list leaves out further states, from +144 up."]}}